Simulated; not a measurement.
{"formula": "CaInBi2", "space_group": "P4/mmm", "property": "Bader charges", "method": {"name": "r²SCAN+rVV10, with Bader's analysis of the density", "program": "our DFT code", "known_error": "In our tests on over 100 crystals, our DFT code's and VASP's mean charges of an element differed by 0.01 e in the median, and by about 0.3 e at most, in perchlorates, where our DFT code's match a calculation with all the electrons."}, "notes": ["A Bader charge is not an oxidation state: in a salt it's usually smaller, and in an alloy it also counts how the atoms share the space.", "Our own script averages the atoms' charges, and gives any maximum of the density on a bond between two like atoms of a non-metal or metalloid to those atoms.", "Electrons between the atoms, as in an electride, count as an atom's unless the density has a maximum there.", "The values leave out spin–orbit coupling."], "structure": {"cell": {"a": 4.969, "c": 4.676}, "sites": [["Ca", "1a", 0, 0, 0], ["In", "1c", 0.5, 0.5, 0], ["Bi", "2e", 0, 0.5, 0.5]], "relaxed_in": "r²SCAN+rVV10", "starting_structure": "a calculated one from the Alexandria database"}, "values": {"mean_charges_e": {"Ca": 1.36, "In": -0.08, "Bi": -0.64}, "mean_basin_volumes_Å3": {"Ca": 15.1, "In": 28.3, "Bi": 36.0}}, "ground_state": {"method": "r²SCAN+rVV10", "program": "our DFT code", "energy_above_hull_meV_per_atom": 64, "magnetic_order": "none"}, "run_times": {"this_property": ["Our DFT code, r²SCAN+rVV10 single point with Bader charges (4 atoms, 1,792 k-points): 19 s on 4 vCPUs (AMD EPYC)."]}}